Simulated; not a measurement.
{"formula": "Fe3Co2Rh2", "space_group": "R-3m", "property": "magnetocrystalline anisotropy and orbital moments", "method": {"name": "r²SCAN with spin–orbit coupling, in the projected form, by second variation, summed by tetrahedra", "program": "dft", "known_error": "On 20 ferromagnetic metals in our tests, given their measured structures and orders, it had the measured easy direction for 16 and the anisotropy constant within a factor of two for 10, but another order can reverse its sign. r²SCAN has no unique form for spins that can tilt. On 60 random magnets with small cells, in the DFT code but with smearing, older PAW data and coarser k-meshes, the spin–orbit part in its multicollinear form, which we trust less, differed from the projected form's by a median of 21%, and had the other sign for 6. In the projected form, second variation came within 10% of self-consistent runs for 56 of the 58 of those that had both."}, "notes": ["The anisotropy is for 0 K, and includes the dipolar energy. We haven't tested the orbital moments against measurements.", "An element's sites are numbered as they come in the structure.", "The remaining notes are on the crystal's structure and ground state.", "r²SCAN puts the magnetic metals Cr, Fe and Co too low in energy beside many of their compounds, so one that has been made can seem unstable, most of all where that element is among its competing phases.", "r²SCAN can give a metal moments that are too large, or that the real one lacks, and can choose the wrong order."], "caution": "The crystal's structure or ground state is in some doubt; see the notes after the results.", "structure": {"cell": {"a": 4.132, "c": 17.792}, "sites": [["Fe", "3a", 0, 0, 0], ["Fe", "6c", 0, 0, 0.4325], ["Co", "6c", 0, 0, 0.1398], ["Rh", "6c", 0, 0, 0.285]], "relaxed_in": "r²SCAN", "starting_structure": "a calculated one from the Alexandria database"}, "values": {"anisotropy_constant_MJ_per_m3": -0.25, "anisotropy_energy_meV_per_magnetic_atom": -0.027, "easy_plane_at_right_angles_to": "c", "direction_is_clear_of_the_k_point_error": true, "field_that_turns_it_out_of_the_plane_T": 0.31, "spin_magnetisation_T": 2.02, "orbital_moments_μB": {"spins along c": {"Fe1": 0.058, "Fe2": 0.057, "Co": 0.072, "Rh": 0.061}, "spins along a": {"Fe1": 0.061, "Fe2": 0.057, "Co": 0.077, "Rh": 0.064}}}, "ground_state": {"method": "r²SCAN", "program": "dft", "energy_above_hull_meV_per_atom": 39, "magnetic_order": "ferromagnetic"}, "notes_on_the_results": {"notes": ["Spin–orbit coupling is added to the collinear state by second variation. In r²SCAN the spin moments within atomic spheres are Fe1 3.30, Fe2 3.15, Co 2.09, Rh 1.04 μB. The magnetic atoms are taken to be those of Fe1, Fe2 and Co.", "The spins lie in the plane at right angles to c. Along c they cost 0.0271 meV per magnetic atom more, so K = −0.248 MJ/m³, to within about 0.021 from the k-points and how they are summed.", "In meV per magnetic atom, the energy along a less that along c is made of −0.0292 from spin–orbit coupling in second variation with smearing, −0.0047 from removing the smearing and +0.0068 from the dipolar fields between the atoms (without a sample's shape). Half the change in each element's spin–orbit energy is Fe −0.0110, Co −0.0407, Rh +0.0212. That splits what two elements cause together equally between them, and would add up to the first part if second order were exact.", "Orbital moments are means over a site's atoms, projected on orthogonalised (Löwdin) atomic orbitals, in second variation, and positive where parallel to the atom's spin.", "As a magnet it has no easy axis, and so no magnetic hardness.", "The dipolar part is summed over the spin density of the run without spin–orbit coupling. It leaves out each atom's field on itself, taking an atom to be all the points that lie nearest to it. With touching spheres as the atoms, it would be +0.0067 meV per magnetic atom, in place of +0.0068.", "In its projected form, r²SCAN sees the spin density only along the direction that is being tested, so a tilt of the spins away from that direction has no exchange field.", "The finest k-mesh has 4,000 points. The directions' energies are summed on it by tetrahedra, which have no smearing but converge more slowly with the k-mesh. The density, the spin and orbital moments and the elements' shares have a Gaussian smearing of 0.1 eV. The PAW data and the cutoff, of 561 eV, are the defaults of the DFT code.", "The remaining notes are on the crystal's structure and ground state.", "The ground state leaves out spin–orbit coupling, which is strong on Rh, and can change or remove the moments, and with them the order and any gap."]}, "run_times": {"this_property": ["r²SCAN single point (7 atoms, 500 k-points, spin-polarised): 39 s on 4 vCPUs (Intel Xeon).", "NumPy and SciPy, dipolar sum over the spin density: 6 s on 4 vCPUs (Intel Xeon).", "r²SCAN single point with force-theorem magnetic anisotropy, continued from the converged state (7 atoms, 500 k-points, 4,000-point k-mesh for the non-self-consistent bands, spin-polarised): 5.3 min on 4 vCPUs (Intel Xeon).", "Together these used 24 vCPU-minutes."]}}